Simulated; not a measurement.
{"formula": "(NH4)2BeF4", "space_group": "Pnma", "property": "electric field gradients and quadrupole couplings", "method": {"name": "r²SCAN+rVV10", "program": "dft", "known_error": "In our tests on 74 crystals, 83 quadrupole couplings of various elements lay typically 10% from the measured ones, and within 25% four times in five, though small ones can be far off."}, "notes": ["The gradients are for atoms at rest. Vzz is the tensor's principal value of largest size. A coupling is the size of eQVzz/h, for the isotope's tabulated quadrupole moment Q (Stone, IAEA, INDC(NDS)-0833, 2021). A site's number counts its element's sites in the structure's order.", "Our tests had no ²H, and no ¹⁴N in a molecule. Where water or a CH₃, NH₃ or NH₄ group turns, a measured coupling is an average, and can be far smaller.", "The remaining notes are on the crystal's structure and ground state.", "In a crystal of molecules, the gap in r²SCAN+rVV10 was typically 35 to 45% narrower than by G₀W₀ in our tests."], "caution": "Some of these results are doubtful; see the notes after them.", "values": {"sites": {"N1": {"Vzz_1e21_V_per_m2": -0.58, "asymmetry": 0.53, "Vzz_axis": "towards a neighbouring H", "isotope": "14N", "quadrupole_coupling_size_MHz": 0.287, "highest_NQR_line_MHz": 0.253}, "N2": {"Vzz_1e21_V_per_m2": -0.4, "asymmetry": 0.14, "Vzz_axis": "towards a neighbouring H", "isotope": "14N", "quadrupole_coupling_size_MHz": 0.196, "highest_NQR_line_MHz": 0.154}, "H1": {"Vzz_1e21_V_per_m2": 3.27, "asymmetry": 0.01, "isotope": "2H", "quadrupole_coupling_size_MHz": 0.226, "highest_NQR_line_MHz": 0.17}, "H2": {"Vzz_1e21_V_per_m2": 2.61, "asymmetry": 0.01, "isotope": "2H", "quadrupole_coupling_size_MHz": 0.18, "highest_NQR_line_MHz": 0.135}, "H3": {"Vzz_1e21_V_per_m2": 2.9, "asymmetry": 0.02, "isotope": "2H", "quadrupole_coupling_size_MHz": 0.2, "highest_NQR_line_MHz": 0.151}, "H4": {"Vzz_1e21_V_per_m2": 2.53, "asymmetry": 0.01, "isotope": "2H", "quadrupole_coupling_size_MHz": 0.175, "highest_NQR_line_MHz": 0.132}, "H5": {"Vzz_1e21_V_per_m2": 2.95, "asymmetry": 0.04, "isotope": "2H", "quadrupole_coupling_size_MHz": 0.204, "highest_NQR_line_MHz": 0.155}, "H6": {"Vzz_1e21_V_per_m2": 3.03, "asymmetry": 0.02, "isotope": "2H", "quadrupole_coupling_size_MHz": 0.21, "highest_NQR_line_MHz": 0.158}, "Be": {"Vzz_1e21_V_per_m2": -0.08, "asymmetry": 0.84, "isotope": "9Be", "quadrupole_coupling_size_MHz": 0.103, "highest_NQR_line_MHz": 0.057}, "F1": {"Vzz_1e21_V_per_m2": 4.54, "asymmetry": 0.42}, "F2": {"Vzz_1e21_V_per_m2": 5.35, "asymmetry": 0.38}, "F3": {"Vzz_1e21_V_per_m2": 4.45, "asymmetry": 0.13}}}, "structure": {"cell": {"a": 7.383, "b": 5.95, "c": 10.305}, "sites": [["N", "4c", 0.0652, 0.25, 0.1991], ["N", "4c", 0.3046, 0.25, 0.8988], ["H", "4c", 0.0356, 0.25, 0.2957], ["H", "4c", 0.1672, 0.25, 0.8788], ["H", "4c", 0.3786, 0.25, 0.8143], ["H", "4c", 0.446, 0.25, 0.354], ["H", "8d", 0.1427, 0.1114, 0.1781], ["H", "8d", 0.1626, 0.6107, 0.4525], ["Be", "4c", 0.2428, 0.25, 0.5789], ["F", "4c", 0.248, 0.25, 0.429], ["F", "4c", 0.438, 0.25, 0.6373], ["F", "8d", 0.1484, 0.0325, 0.6247]], "relaxed_in": "r²SCAN+rVV10", "starting_structure": "a measured one from the Crystallography Open Database"}, "ground_state": {"method": "r²SCAN+rVV10", "program": "dft", "energy_above_hull_meV_per_atom": 0, "magnetic_order": "none"}, "notes_on_the_results": {"notes": ["By Löwdin's projections, N1's p orbital along the axis of Vzz holds 1.42 electrons, and the two across it 1.40 each on average; N2's p orbital along the axis of Vzz holds 1.42 electrons, and the two across it 1.40 each on average. These counts move charge from anions to cations, so they compare only between sites with like neighbours, and to about 0.03 electron. In our tests an imbalance of under 0.2 electron followed the gradient poorly.", "Where the asymmetry is near 1, Vzz's sign and axis say little."]}, "run_times": {"this_property": ["r²SCAN+rVV10 single point with electric field gradients (60 atoms, 80 k-points): 17 s on 16 vCPUs (Intel Xeon).", "r²SCAN+rVV10 single point (60 atoms, 80 k-points): 21 s on 16 vCPUs (Intel Xeon).", "Together these used 10 vCPU-minutes."]}}